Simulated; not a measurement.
{"formula": "LaP3O9", "space_group": "Cc", "property": "band gap under pressure", "method": {"name": "r²SCAN, from cells of slightly less and more volume with the shape and atoms relaxed, at 0 K", "program": "dft", "known_error": "In our tests of r²SCAN on nine mostly stiff crystals without moments, the gap's dE/d ln V was on average 1.0 eV from the measured one and its dE/dP 7 meV per GPa, though a soft crystal's error per GPa can be many times that."}, "notes": ["The remaining notes are on the crystal's structure and ground state.", "The gap in r²SCAN is typically 20 to 30% too narrow, by our tests."], "caution": "Some of these results are doubtful; see the notes after them.", "values": {"gap_slope_with_pressure_meV_per_GPa": 111, "gap_slope_with_log_volume_eV": -2.65, "least_direct_gap_slope_with_log_volume_eV": -2.94, "hydrostatic_bulk_modulus_GPa": 24.0}, "structure": {"cell": {"a": 14.829, "b": 6.913, "c": 10.387, "beta": 127.85}, "sites": [["La", "4a", 0, 0.2304, 0], ["P", "4a", 0.1585, 0.4086, 0.8389], ["P", "4a", 0.2568, 0.0953, 0.7739], ["P", "4a", 0.339, 0.3943, 0.6543], ["O", "4a", 0.0865, 0.3095, 0.8738], ["O", "4a", 0.1014, 0.4971, 0.6753], ["O", "4a", 0.1375, 0.0297, 0.645], ["O", "4a", 0.2302, 0.4242, 0.4688], ["O", "4a", 0.258, 0.2649, 0.8799], ["O", "4a", 0.3055, 0.1943, 0.6891], ["O", "4a", 0.3426, 0.0503, 0.3896], ["O", "4a", 0.3483, 0.4498, 0.2611], ["O", "4a", 0.4408, 0.3606, 0.6605]], "relaxed_in": "r²SCAN", "starting_structure": "a guess, made by putting other elements into another crystal's structure, and relaxing or resizing it with learned potentials"}, "ground_state": {"method": "r²SCAN", "program": "dft", "energy_above_hull_meV_per_atom": 28, "band_gap_eV": 6.0, "magnetic_order": "none"}, "notes_on_the_results": {"notes": ["With 2% less and more volume (steps of 0.02 in ln V), and the shape and atoms relaxed, the pressure changes by +0.51 and −0.45 GPa, which is a bulk modulus of 24.0 GPa. Each 1% of volume changes a by 0.23%, b by 0.33% and c by 0.26%, and the angles too.", "The r²SCAN gap changes by +49 meV when squeezed and by −57 meV when stretched, so dE/d ln V is −2.65 eV and dE/dP is 110.7 meV per GPa.", "The least direct gap changes by +59 meV when squeezed and by −59 meV when stretched, so its dE/d ln V is −2.94 eV and its dE/dP is 122.7 meV per GPa.", "Its elastic constants didn't settle whether the structure is mechanically stable, and these results are for it with its symmetry kept.", "The remaining notes are on the crystal's structure and ground state.", "The crystal lies 28 meV per atom above another structure of this formula, a measured one (COD 1530369) in space group C222_1."]}, "run_times": {"this_property": ["r²SCAN relaxation in a fixed cell, 9 runs (26 atoms, 96 k-points): from 35 s (5 steps) to 75 s (7 steps) on 16 vCPUs (AMD EPYC), summing to 8.1 min.", "r²SCAN single point with band energies, 3 runs (26 atoms, 24 k-points, bands at 52 k-points): 15 to 21 s each on 16 vCPUs (AMD EPYC), summing to 56 s.", "Together these used 2.4 vCPU-hours."]}}